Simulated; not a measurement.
{"film": "amorphous Sn–Zn oxide (Sn:Zn = 1:2)", "defect": "a proton", "series": "Protons in whole cells of amorphous oxides, from film to film", "method": "Plane-wave PAW DFT in our DFT code, at the one k-point (¼, ¼, ¼) and at the film's own fixed lattice. r²SCAN found the structures, with the middle of a smooth cutoff at 330 eV in the searches and then at 540 eV. HSE06, DD-PBE0 and HISS are single points at those structures, at 510 eV. DD-PBE0 has 1/ε∞ = 0.269 of exact exchange, by the film's calculated ε∞, and HISS is a double range-separated hybrid. An even number of electrons was relaxed without spin, and then tested for a lower magnetic state in r²SCAN, but not in the hybrids. \"HSE06, relaxed\" has each structure converged again in HSE06. The search alone was at the k-point (½, ½, ½). A site is named by the metals about its O in the perfect film. The proton was relaxed from three starts on every O, and from more on the lower ones, with no anneal of the film. The hydride was relaxed in holes throughout the cell, and again about the lowest. A minimum or a hop wasn't kept if its atoms that move over 0.5 Å are 20 or more, and form a chain across the cell, and so join their own images. A glass can relax for good when it's disturbed. So at low or limiting minima the defect was undone and the film relaxed, and any gain of over 0.05 eV was added back there, and at each minimum that is nearer to that film than to the first. That test can miss a gain, so a low site may still owe some of its depth to one. It can also find a gain that a form hadn't taken, which puts that form too high. At −1, H was also searched throughout the cell as a hydroxyl beside two electrons that metals trap, mostly by drawing two metals together as the O between them made way, or by making room for a lone pair on any Sn, Sb or Ge. That search was at (¼, ¼, ¼), and passed over any form whose undoing left the glass itself lower. Each such form has its own correction for images. It had no hops, so how fast it arises is unknown. The table's energies are r²SCAN single points at 540 eV on the search's structures. An O's lowest minimum may also be one that the search for hops came upon, and the low sites were searched hardest. The cell's lowest were relaxed again at 540 eV. A formation energy has the Fermi level at the same method's conduction edge, with the atoms at rest, counts O from ½O₂ and H from ½H₂, and has Kumagai and Oba's correction for a charge's images, as the mean over the cell's converged structures at that charge. The level is the Fermi level at which the lowest forms that were found at the two charges tie, wherever they lie in the cell. It's counted from that edge, so one in the gap is negative. Lengths, charges and harmonic wavenumbers are r²SCAN's. A metal counts as bonded to O and to H within 2.6 and 2.35 Å for Sn and 2.5 and 2.25 Å for Zn. A bond to O is broken or made if it passes that by 0.15 Å on both sides.", "film's_making": "The film is modelled by 6 cubic and periodic cells of 154 atoms, with no surface and no hydrogen of their own. They're fully oxidised (Sn at +4, Zn at +2), so no cation dopes them, and they have no carriers. A learned potential cooled each from a melt, at 30 K/ps from 1,900 to 700 K, at no pressure. Its cations began mixed at random, and cells so small can't show whether they would separate. 1 more of this film's cells was dropped for beginning to crystallise. r²SCAN relaxed the cells to zero pressure, though a cube keeps a shear stress, mostly of 1 to 2 GPa, and aged them: it put a vacancy (neutral, and +2) or a proton at each O, or a hydride beside each metal atom, relaxed, undid that and relaxed again, and kept forms that were over 0.04 eV lower with no O–O or metal–metal bond. A wider search can still find lower ones. A sputtered or ALD film isn't made so, and its structure may differ.", "known_errors": "The following tests are of the same methods in amorphous In–Ga–Zn oxides, and not in this film. In six cells of different compositions, r²SCAN's search for the proton went on with more starts at every O and about 70% more hops, which lowered the lowest site in one, by 0.06 eV. An anneal by a learned potential, of 32 ps at up to 900 K, then led to a deeper site in two, by 0.12 and 0.18 eV (9 and 15% of the long-range barrier), or in all six, by up to 0.5, if changes that span the cell count. None of those cells was of lowered density. Some of a site's depth in a hybrid may be a gain of the film's that r²SCAN lacks. The remaining tests were of defects at single sites in such films. Forms in five compositions were relaxed again in cells eight times as large, in r²SCAN at the lower cutoff and with no new search. Some bare vacancies then gave their electrons to the band, and fell by 0.4 to 1.5 eV (30% of r²SCAN's gap or more), so the small cell can hold forms that a film wouldn't. They were all three neutral ones whose filled level lay within 0.3 eV of the conduction edge, three of 13 from there to 0.7, and seven of nine at +1 within 0.6, but none of 13 deeper forms. With electrons kept at the defect, 39 levels moved by 0.05 eV (root mean square; 4% of that gap), and 81 formation energies by 0.06, but 20 others, in which more than five atoms move over 0.5 Å, by 0.18 (15%). At the same structures, 16 r²SCAN levels differed in VASP by 0.04 eV, and 40 formation energies by 0.07 (root mean squares; 3 and 5% of the gap). From each method's conduction edge, 29 levels lay on average 0.57 eV higher in r²SCAN than in the RPA with G₀W₀'s edge, and 0.40 higher in HSE06 (19 and 14% of G₀W₀'s gap). DD-PBE0's and HISS's differed from the RPA's by 2 and 5% of it (root mean squares), though their gaps are 17% wider. Those tests were made before the hydroxyl was searched at −1. With about twice the starts its energy stayed within 0.05 eV at 17 of 24 sites, fell at six, by up to 0.3 eV (about 25% of r²SCAN's gap), and rose at one, by 0.4. A site then also starts from the whole cell's other minima, which lowered about one in eight, by a median of 0.3 eV and up to 1.2. Others may be missed by as much. In cells eight times as large, 20 forms with two electrons trapped beside one H were relaxed again too. Five of the nine whose filled level lay over r²SCAN's conduction edge or within 0.3 eV of it gave them to the band, but none of 11 deeper ones. With their electrons kept, their levels moved by 0.05 eV (root mean square; 3% of r²SCAN's gap). With the hydroxyl, 13 r²SCAN levels differed in VASP by 0.02 eV (2% of the gap), and 11 lay on average 0.57 eV over the RPA's, HSE06's 0.36 over, DD-PBE0's 0.04 under and HISS's 0.06 over (19, 12, 1 and 2% of G₀W₀'s gap). The correction for images puts its whole charge at the H, which by a model of two point charges lowers its level by about 0.02 eV.", "lab_check": "Nothing that this method gives for defects in this film has been checked against measurements. Against six measured amorphous oxides with Sn or Mg, HSE06's gaps were on average 31% too narrow, and HISS's and DD-PBE0's 12 and 15% off (root mean squares). What follows is of the same method in oxides of In, Ga and Zn alone. We found no measured thermodynamic level or formation energy of this defect in an amorphous film, so those and their trends with composition are unchecked. r²SCAN and HSE06 make H a shallow donor in crystalline ZnO, In₂O₃ and β-Ga₂O₃, as H or muonium is observed to be, while DD-PBE0 and HISS put its (+1/−1) level 0.3 eV under β-Ga₂O₃'s conduction edge. In dense amorphous InGaZnO₄ each method makes the lowest H⁺ stabler than the lowest H⁻ up to the conduction edge, in all eight cells, and in HSE06 no neutral atom was stable at any of 58 sites, as measured carriers and muons imply. A hydroxyl beside two trapped electrons, which was searched after that check, is stabler than the cell's lowest H⁺ at the edge in one of them in DD-PBE0 and HISS, and in none in r²SCAN or HSE06. With no bar set, H⁻'s filled level there (at the 50 or so sites where it stood out from the valence band) was on average 27% shallower in HSE06 than a measured state that grows with H but may be OH's, and 3 to 6% deeper in HISS and DD-PBE0. Five of hydrogen's harmonic wavenumbers in crystalline ZnO and In₂O₃ were 5.3% from measured ones in r²SCAN (root mean square, with the stretches' anharmonicity taken out), which just misses our bar of 5%. HSE06's gap of amorphous InGaZnO₄ is 21% under measured ones, and DD-PBE0's and HISS's are 8 to 9% over.", "cell": {"name": "cell 2", "atoms": "Sn22 Zn44 O88", "side_Å": 12.39, "film's_density_g/cm³": 5.98, "defects_per_cm³": "5e+20"}, "table_in_r²SCAN": {"columns": "the O and its metals; and at its lowest minimum, H's distances to that O and to the next in Å, the furthest move of an atom of the film in Å, and the energy. Energies are in eV, over the table's lowest.", "rows": ["66 SnZn3 0.971 1.94 0.9 0.64", "67 Zn4 1.000 1.62 0.9 0.91", "68 SnZn3 0.992 1.81 0.6 0.73", "69 Sn3Zn 0.980 1.91 0.8 1.09", "70 Sn2Zn2 0.980 2.12 0.9 0.98", "71 Sn2Zn2 0.973 2.14 0.6 1.15", "72 Sn3 1.005 1.78 0.7 1.34", "73 SnZn3 0.984 1.83 0.9 0.87", "74 SnZn2 0.982 2.12 0.5 0.68", "75 SnZn2 0.980 2.20 0.3 0.80", "76 SnZn2 0.976 2.08 0.8 0.61", "77 SnZn3 0.969 2.16 0.9 1.24", "78 Sn3 0.972 2.15 0.9 0.93", "79 Sn2 0.970 2.29 0.5 0.65", "80 Sn2Zn2 1.020 1.56 0.8 0.96", "81 Sn2Zn2 0.981 1.85 0.8 0.80", "82 Zn4 0.991 1.62 1.0 0.43", "83 SnZn3 0.994 1.66 1.5 0.51", "84 SnZn3 1.032 1.46 0.9 0.91", "85 SnZn3 0.974 2.04 0.6 1.31", "86 Sn2Zn 0.990 1.89 1.6 0.83", "87 SnZn2 0.981 2.20 0.3 0.42", "88 SnZn3 1.008 1.64 1.5 0.64", "89 Sn2Zn 0.990 1.87 0.5 0.49", "90 Sn3Zn 0.995 1.79 0.4 1.47", "91 Zn4 1.045 1.43 1.2 0.50", "92 Sn3Zn 0.977 1.87 0.9 1.25", "93 Sn2Zn 0.982 1.93 0.6 0.37", "94 Sn2Zn 0.972 2.38 0.7 0.84", "95 Zn4 0.986 1.79 1.2 0.34", "96 Zn4 0.983 1.84 1.6 0.14", "97 SnZn3 1.001 1.77 0.6 1.81", "98 Sn3 0.982 2.13 0.3 1.72", "99 SnZn3 0.997 1.65 1.0 0.00", "100 Sn2Zn2 1.024 1.48 0.7 0.42", "101 Sn3 0.980 2.25 0.4 1.44", "102 SnZn3 1.041 1.50 0.9 0.45", "103 SnZn3 1.024 1.55 0.5 0.38", "104 SnZn3 0.989 1.76 1.4 1.52", "105 Sn2Zn 0.971 2.13 0.6 0.77", "106 SnZn2 0.974 2.18 0.6 0.62", "107 SnZn2 0.974 1.83 1.0 0.22", "108 Sn2Zn 0.978 2.22 0.5 0.92", "109 SnZn2 1.002 1.66 0.5 0.57", "110 Sn2Zn 1.046 1.47 0.5 0.68", "111 SnZn2 0.979 2.24 0.3 0.39", "112 Sn2Zn2 1.006 1.65 1.4 1.19", "113 SnZn3 0.988 1.91 1.1 0.88", "114 Sn2Zn2 0.996 1.62 1.2 0.06", "115 Sn2Zn 0.992 1.87 0.5 1.06", "116 SnZn2 1.020 1.57 0.8 0.40", "117 Sn2Zn2 0.971 2.52 1.3 1.02", "118 Sn2Zn2 1.010 1.66 0.4 1.41", "119 SnZn2 1.036 1.48 0.2 0.37", "120 Sn2Zn2 1.009 1.56 0.9 1.23", "121 SnZn3 0.993 1.65 0.8 0.20", "122 SnZn3 0.974 2.10 0.7 1.32", "124 Sn2Zn 0.968 2.54 0.9 0.78", "125 SnZn3 0.976 2.21 0.6 1.35", "126 Sn3Zn 1.017 1.58 0.7 0.49", "127 Sn2Zn 0.969 2.02 0.8 0.70", "128 Sn2Zn2 1.008 1.71 1.9 0.96", "129 Sn2Zn2 0.971 2.14 1.8 1.12", "130 Zn3 0.984 1.96 0.6 0.26", "131 Sn2Zn2 0.984 2.02 2.0 0.60", "132 Zn4 0.985 1.96 1.3 0.95", "133 SnZn2 1.018 1.68 0.5 0.53", "134 SnZn3 0.992 1.89 1.0 1.11", "135 SnZn3 1.034 1.42 0.6 0.35", "136 Sn2Zn2 0.996 1.65 1.3 0.52", "137 Zn4 1.025 1.58 0.7 0.62", "138 SnZn3 0.971 2.32 1.2 0.68", "139 SnZn3 0.994 1.76 1.8 0.72", "140 Sn2Zn2 0.997 1.74 1.4 0.76", "141 Sn2 1.010 1.66 0.6 0.65", "142 SnZn3 0.973 1.99 0.6 0.78", "144 SnZn2 1.059 1.41 0.3 0.40", "145 Sn2Zn2 0.987 1.97 1.6 0.94", "146 SnZn3 0.981 2.05 1.1 0.92", "147 SnZn2 1.000 1.79 0.7 0.59", "149 Sn2Zn 1.005 1.67 0.8 0.67", "150 Zn4 0.982 1.97 1.1 0.69", "151 Sn2Zn 1.020 1.59 0.4 0.39", "152 SnZn2 1.026 1.52 0.8 0.83", "153 Sn2Zn 0.980 2.14 0.6 0.68"], "mean_eV": 0.78, "standard_deviation_eV": 0.37, "mean_by_metals_eV": {"SnZn2": "0.53 at 14 sites", "Zn4": "0.57 at 8 sites", "Sn2Zn": "0.71 at 13 sites", "SnZn3": "0.84 at 23 sites", "Sn2Zn2": "0.88 at 16 sites", "Sn3Zn": "1.07 at 4 sites", "Sn3": "1.36 at 4 sites"}}, "O_on_which_no_minimum_was_kept": {"Sn2Zn": 1, "SnZn2": 1, "SnZn3": 1}, "cell's_gap_eV": {"r²SCAN": 1.32, "HSE06": 2.46, "DD-PBE0": 3.35, "HISS": 3.39, "HSE06, relaxed": 2.54}, "lowest_at_charge_+1": [{"site": "O 99 (SnZn3)", "its_metals_in_the_perfect_film_(and_how_many_O_each_has)": "Zn at 1.98 Å (4 O), Zn at 2.00 Å (4 O), Sn at 2.19 Å (6 O), Zn at 2.20 Å (4 O)", "hydrogen_is": "a hydroxyl", "hydrogen": [{"nearest_O_Å": 0.997, "next_O_Å": 1.65, "between_those_O_Å": 2.64, "nearest_O's_metals": "Zn at 1.96 Å (4 O), Zn at 2.03 Å (4 O)", "Bader_charge_e": 0.62}], "H's_wavenumbers_cm⁻¹": [3056, 1104, 1013], "film's_change": {"furthest_move": "O by 0.99 Å", "move_over_0.5_Å": "7 O and 8 Zn", "bonds_broken": "7 Zn–O", "bonds_made": "8 Zn–O"}, "atoms_within_3.5_Å_xyz": "H 0.00 0.00 0.00; O 0.28 -0.60 -0.75; O -0.62 0.79 1.31; Zn -1.39 -1.76 -0.73; Zn 0.97 0.45 2.33; Zn -1.26 2.23 0.25; Zn 0.59 0.09 -2.56; O 2.19 -0.99 1.45; O -1.80 -1.84 1.24; Sn 2.89 -0.45 -0.34; Zn -1.98 -0.16 2.27; O 2.57 1.56 -0.46; O -0.29 3.09 -1.14; O 2.60 -0.31 -2.32", "formation_energy_eV": {"r²SCAN": -1.3, "HSE06": -1.27, "DD-PBE0": -0.93, "HISS": -1.22, "HSE06, relaxed": -1.2}, "notes": ["Here or in a minimum beside it the film itself has relaxed for good, for which 0.07 eV, from the search, was added to every method's energy."]}, {"site": "O 99 (SnZn3)", "its_metals_in_the_perfect_film_(and_how_many_O_each_has)": "Zn at 1.98 Å (4 O), Zn at 2.00 Å (4 O), Sn at 2.19 Å (6 O), Zn at 2.20 Å (4 O)", "hydrogen_is": "a hydroxyl", "hydrogen": [{"nearest_O_Å": 1.002, "next_O_Å": 1.65, "between_those_O_Å": 2.64, "nearest_O's_metals": "Zn at 1.99 Å (4 O), Zn at 2.07 Å (4 O), Sn at 2.43 Å (6 O)", "Bader_charge_e": 0.62}], "H's_wavenumbers_cm⁻¹": [2986, 1151, 999], "film's_change": {"furthest_move": "O by 0.99 Å", "move_over_0.5_Å": "4 O and 6 Zn", "bonds_broken": "5 Zn–O", "bonds_made": "6 Zn–O"}, "atoms_within_3.5_Å_xyz": "H 0.00 0.00 0.00; O 0.33 -0.61 -0.72; O -0.71 0.75 1.28; Zn -1.40 -1.75 -0.65; Zn 0.86 0.41 2.35; Zn -1.39 2.21 0.27; Zn 0.56 0.05 -2.58; O 2.08 -1.02 1.50; Sn 2.73 -0.50 -0.33; O 2.45 1.53 -0.44; O -1.87 -1.85 1.28; Zn -2.06 -0.16 2.31; O -0.41 3.07 -1.12; O 2.56 -0.34 -2.32", "formation_energy_eV": {"r²SCAN": -1.28, "HSE06": -1.23, "DD-PBE0": -0.89, "HISS": -1.16, "HSE06, relaxed": -1.16}, "notes": ["Here or in a minimum beside it the film itself has relaxed for good, for which 0.07 eV, from the search, was added to every method's energy."]}, {"site": "O 114 (Sn2Zn2)", "its_metals_in_the_perfect_film_(and_how_many_O_each_has)": "Zn at 2.05 Å (5 O), Zn at 2.09 Å (5 O), Sn at 2.13 Å (6 O), Sn at 2.14 Å (6 O)", "hydrogen_is": "a hydroxyl", "hydrogen": [{"nearest_O_Å": 0.997, "next_O_Å": 1.62, "between_those_O_Å": 2.59, "nearest_O's_metals": "Sn at 2.17 Å (6 O), Sn at 2.19 Å (6 O), Zn at 2.32 Å (5 O)", "Bader_charge_e": 0.63}], "H's_wavenumbers_cm⁻¹": [3062, 1102, 1065], "film's_change": {"furthest_move": "Zn by 1.25 Å", "move_over_0.5_Å": "5 Zn and 3 O", "bonds_broken": "5 Zn–O", "bonds_made": "7 Zn–O"}, "atoms_within_3.5_Å_xyz": "H 0.00 0.00 0.00; O 0.40 0.49 0.77; O -0.19 -0.67 -1.47; O 0.15 -2.10 0.81; Zn 1.29 -1.96 -0.99; Zn 0.26 1.01 -2.37; Sn 1.56 -0.98 1.91; Zn -1.90 -1.74 0.68; Sn 2.24 1.50 0.25; Zn -0.90 2.36 1.22; O 2.72 -1.05 0.10; O 2.09 1.46 -1.77; O 0.92 3.00 0.59; O -2.29 2.41 -0.28; Sn -1.68 -1.31 -2.67; O 2.65 0.79 2.10", "formation_energy_eV": {"r²SCAN": -1.24, "HSE06": -1.05, "DD-PBE0": -0.68, "HISS": -0.71, "HSE06, relaxed": -1.0}}, {"site": "O 99 (SnZn3)", "its_metals_in_the_perfect_film_(and_how_many_O_each_has)": "Zn at 1.98 Å (4 O), Zn at 2.00 Å (4 O), Sn at 2.19 Å (6 O), Zn at 2.20 Å (4 O)", "hydrogen_is": "a hydroxyl", "hydrogen": [{"nearest_O_Å": 0.99, "next_O_Å": 1.67, "between_those_O_Å": 2.65, "nearest_O's_metals": "Zn at 1.93 Å (4 O), Zn at 1.97 Å (4 O)", "Bader_charge_e": 0.61}], "H's_wavenumbers_cm⁻¹": [3185, 1048, 964], "film's_change": {"furthest_move": "O by 1.00 Å", "move_over_0.5_Å": "7 O and 9 Zn", "bonds_broken": "1 Sn–O and 8 Zn–O", "bonds_made": "10 Zn–O"}, "atoms_within_3.5_Å_xyz": "H 0.00 0.00 0.00; O 0.21 -0.59 -0.77; O -0.58 0.79 1.36; Zn -1.34 -1.80 -0.74; Zn -1.18 2.18 0.22; Zn 1.06 0.40 2.28; Zn 0.65 0.06 -2.53; O -1.68 -1.93 1.27; O 2.32 -0.91 1.43; Zn -1.90 -0.24 2.29; Sn 3.09 -0.49 -0.34; O 2.77 1.54 -0.46; O -0.20 3.03 -1.16", "formation_energy_eV": {"r²SCAN": -1.24, "HSE06": -1.24, "DD-PBE0": -0.91, "HISS": -1.23, "HSE06, relaxed": -1.17}, "notes": ["Here or in a minimum beside it the film itself has relaxed for good, for which 0.07 eV, from the search, was added to every method's energy."]}], "lowest_H⁻_at_charge_−1,_from_157_starts": [{"hydrogen_is": "H on metal", "hydrogen": [{"nearest_O_Å": 2.665, "its_metals": "Sn at 1.82 Å (4 O), Zn at 1.85 Å (3 O)", "Bader_charge_e": -0.43}], "H's_wavenumbers_cm⁻¹": [1504, 934, 694], "film's_change": {"furthest_move": "O by 1.21 Å", "move_over_0.5_Å": "2 O, 1 Sn and 1 Zn", "bonds_broken": "2 Sn–O and 2 Zn–O", "bonds_made": "2 Sn–O and 3 Zn–O"}, "atoms_within_3.5_Å_xyz": "H 0.00 0.00 0.00; Sn -1.03 0.55 1.40; Zn 0.70 1.37 -1.03; O -1.69 2.04 0.26; O -0.44 -2.47 -1.04; O 0.58 0.91 2.54; O 2.31 0.46 -1.53; O -2.47 -0.84 1.18; Zn -1.36 -2.44 0.68; Zn -1.33 -1.25 -2.29; O 1.61 2.48 0.40; O -0.73 1.81 -2.32; O -0.13 -2.18 2.18; Zn 2.90 -1.22 -0.92; O -2.78 -0.03 -1.74", "formation_energy_eV": {"r²SCAN": 0.36, "HSE06": 0.17, "DD-PBE0": -0.23, "HISS": -0.3, "HSE06, relaxed": 0.15}}, {"hydrogen_is": "H on metal", "hydrogen": [{"nearest_O_Å": 2.636, "its_metals": "Sn at 1.82 Å (4 O), Zn at 1.84 Å (3 O)", "Bader_charge_e": -0.42}], "H's_wavenumbers_cm⁻¹": [1527, 933, 700], "film's_change": {"furthest_move": "O by 1.24 Å", "move_over_0.5_Å": "4 O and 1 Zn", "bonds_broken": "1 Sn–O and 3 Zn–O", "bonds_made": "1 Sn–O and 3 Zn–O"}, "atoms_within_3.5_Å_xyz": "H 0.00 0.00 0.00; Sn -1.01 0.57 1.40; Zn 0.73 1.33 -1.04; O -0.43 -2.37 -1.07; O -1.70 2.05 0.26; O 0.65 0.91 2.50; O 2.33 0.42 -1.55; O -2.46 -0.82 1.20; Zn -1.39 -2.44 0.64; Zn -1.39 -1.26 -2.32; O -0.73 1.75 -2.30; O 1.65 2.48 0.38; O -0.16 -2.28 2.16; Zn 2.91 -1.23 -0.87; O -2.82 -0.02 -1.75; Zn 2.08 -0.40 2.77", "formation_energy_eV": {"r²SCAN": 0.46, "HSE06": 0.22, "DD-PBE0": -0.19, "HISS": -0.31, "HSE06, relaxed": 0.18}}], "level_(+1/−1)_with_H⁻_alone_at_−1,_from_the_conduction_edge_eV": {"r²SCAN": 0.83, "HSE06": 0.72, "DD-PBE0": 0.35, "HISS": 0.46, "HSE06, relaxed": 0.67}, "methods_agree_on_its_sign": true, "lowest_hydroxyls_beside_two_trapped_electrons_at_charge_−1,_from_411_starts": [{"hydrogen_is": "a hydroxyl", "hydrogen": [{"nearest_O_Å": 0.984, "next_O_Å": 1.65, "between_those_O_Å": 2.63, "nearest_O's_metals": "Zn at 1.94 Å (5 O), Zn at 1.95 Å (4 O)", "Bader_charge_e": 0.62}], "trapped_electrons": {"of_the_highest_filled_level": "Sn with 3 O has 27% (and gains 0.92 e), Zn with 3 O has 7% (and gains 0.16 e)", "closest_of_those_metals": "Sn–Zn at 2.70 Å, against 3.24 in the perfect film"}, "H's_wavenumbers_cm⁻¹": [3281, 1156, 854], "film's_change": {"furthest_move": "O by 1.15 Å", "move_over_0.5_Å": "4 O, 2 Sn and 1 Zn", "bonds_broken": "3 Sn–O and 2 Zn–O", "bonds_made": "2 Sn–O and 3 Zn–O"}, "atoms_within_3.5_Å_xyz": "H 0.00 0.00 0.00; O -0.40 -0.82 0.36; O 0.85 1.32 -0.52; Zn 1.05 -1.75 1.27; Zn -2.27 -0.41 0.70; O 2.05 -1.46 -0.55; Zn 2.53 0.43 -0.80; Zn -0.16 1.49 -2.25; O -0.24 -0.35 -2.69; Sn 0.63 2.94 0.58; Sn 0.88 -1.99 -2.16; O -2.97 0.80 -0.69; O -1.36 2.82 0.61; O -2.09 0.55 2.41", "formation_energy_eV": {"r²SCAN": -0.38, "HSE06": -0.62, "DD-PBE0": -1.0, "HISS": -0.95, "HSE06, relaxed": -0.64}}], "that_level_with_the_lower_of_H⁻_and_a_hydroxyl_beside_two_trapped_electrons_eV": {"r²SCAN": 0.46, "HSE06": 0.32, "DD-PBE0": -0.04, "HISS": 0.14, "HSE06, relaxed": 0.28}, "methods_agree_on_that_one's_sign": false, "notes": ["The defect was undone at 41 minima of charge +1, and gains of up to 0.07 eV were added back at 9 of all 377."], "run_times": ["rough r²SCAN relaxations of a search, in our DFT code, 180 runs (154 to 155 atoms): 95 to 2,584 s each on 4 vCPUs (AMD EPYC, AMD EPYC 9755, Intel Xeon).", "r²SCAN single points at the search's sites, with the search for lower states, in our DFT code, 5 runs (155 atoms): 11 to 83 s each on one H100.", "r²SCAN relaxation and single point, in our DFT code, 12 runs (154 to 155 atoms): 171 to 692 s each on 8 vCPUs (AMD EPYC, Intel Xeon).", "single points in HSE06, DD-PBE0, HISS, with the search for lower states, in our DFT code, 29 runs (154 to 155 atoms): 35 to 103 s each on one H100.", "HSE06 relaxation and single point, in our DFT code, 11 runs (154 to 155 atoms): 20 to 34 s each on one H100.", "single points in r²SCAN, HSE06, DD-PBE0, HISS, with the search for lower states, in our DFT code (154 atoms): 101 s on one H100.", "single points in HSE06, with the search for lower states, in our DFT code (154 atoms): 34 s on one H100.", "the whole cell's rough r²SCAN force constants, by finite differences, in our DFT code, 25 runs (155 atoms): 105 to 213 s each on one H100.", "r²SCAN saddle search and single point, in our DFT code, 18 runs (155 atoms): 182 to 1,187 s each on 8 vCPUs (AMD EPYC, AMD EPYC 9755, Intel Xeon).", "HSE06 saddle search and single point, in our DFT code, 17 runs (155 atoms): 25 to 76 s each on one H100.", "the molecule H₂ in each method, in our DFT code (2 atoms): 237 s on 8 vCPUs (Intel Xeon).", "r²SCAN force constants by finite differences, in our DFT code, 10 runs (155 atoms): 194 to 1,753 s each on 8 vCPUs (AMD EPYC, AMD EPYC 9755, Intel Xeon)."]}